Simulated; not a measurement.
{"formula": "Ba3LaIrO6", "space_group": "R-3c", "property": "band gap", "method": {"name": "HSE06, without phonons or spin–orbit coupling, but for the values that name the coupling", "program": "dft", "known_error": "We have no test on such crystals, and in our tests on nine compounds of Pd, Pt or Ir without moments, none an oxide, fluoride or chloride, HSE06 missed the measured gap by 0.3 eV on average, either way."}, "notes": ["If this gap lies between the filled and the empty d levels of Ir, excitations within that shell can absorb light far below it.", "The change that spin–orbit coupling makes to the gap is from HSE06 made self-consistent with it.", "Coordinates of k are in the reciprocal axes of the conventional cell."], "values": {"band_gap_eV": 2.92, "gap_type": "indirect", "valence_top_at": "zone-boundary point k = (0.5, 0.5, 0)", "conduction_bottom_at": "Γ", "least_direct_gap_eV": 3.14, "least_direct_gap_at": "Γ", "band_gap_with_spin_orbit_eV": 2.76, "least_direct_gap_with_spin_orbit_eV": 2.87}, "structure": {"cell": {"a": 10.361, "c": 11.956}, "sites": [["Ba", "18e", 0.3687, 0, 0.25], ["La", "6a", 0, 0, 0.25], ["Ir", "6b", 0, 0, 0], ["O", "36f", 0.0203, 0.174, 0.3932]], "relaxed_in": "r²SCAN", "starting_structure": "a guess, made by putting other elements into another crystal's structure, and relaxing or resizing it with learned potentials"}, "ground_state": {"method": "r²SCAN", "program": "dft", "energy_above_hull_meV_per_atom": 0, "band_gap_eV": 1.88, "band_gap_with_spin_orbit_eV": 1.75, "magnetic_order": "none"}, "run_times": {"this_property": ["HSE06 single point with band energies, 2 runs (22 atoms, bands at 2 k-points): 2.2 min (3×3×3 k-mesh) and 2.4 min (32 k-points) on 16 vCPUs (AMD EPYC).", "HSE06+SOC single point with band energies (22 atoms, 3×3×3 k-mesh, bands at 2 k-points): 9.3 min on 16 vCPUs (AMD EPYC).", "Together these used 3.7 vCPU-hours."]}}